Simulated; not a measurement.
{"formula": "MgIr2Al", "space_group": "P4/mmm", "property": "Mössbauer parameters", "of": {"nucleus": "193Ir"}, "method": {"name": "r²SCAN", "program": "dft", "known_error": "These runs use's own PAW data, which differ from the ground state's."}, "notes": ["Spin–orbit coupling is left out, which can move the gradients at and beside Ir. In our tests it moved some heavy elements' by next to nothing, and Bi's in Bi₂Se₃ by over half."], "structure": {"cell": {"a": 3.021, "c": 6.141}, "sites": [["Mg", "1a", 0, 0, 0], ["Ir", "2h", 0.5, 0.5, 0.2642], ["Al", "1b", 0, 0, 0.5]], "relaxed_in": "r²SCAN", "starting_structure": "a calculated one from the Open Quantum Materials Database"}, "values": {"sites": {"Ir": {"isomer_shift_mm_per_s": -0.35, "quadrupole_splitting_mm_per_s": 0.36, "Vzz_1e21_V_per_m2": 2.34, "asymmetry": 0, "Vzz_axis": "along c"}}}, "ground_state": {"method": "r²SCAN", "program": "dft", "energy_above_hull_meV_per_atom": 2, "magnetic_order": "none"}, "notes_on_the_results": {"notes": ["The parameters are for atoms at rest. Velocities are for the γ ray of 73 keV. The splitting has the sign of eQVzz, for the ground level's tabulated quadrupole moment Q of +751 mb (Stone, IAEA, INDC(NDS)-0833, 2021).", "At Ir, a coarser mesh of k-points changes the quadrupole splitting by 0.02 mm/s.", "By Löwdin's projections in the DFT code, Ir's d orbitals hold 8.37 electrons, and dxy + dx²−y² − (dxz + dyz)/2 − dz² is −0.03, with z along the axis of Vzz. These counts move charge from anions to cations, so they compare only between sites with like neighbours, and to about 0.03 electron. A positive imbalance makes Vzz more positive, but uneven p orbitals, which aren't counted, often outweigh it.", "The isomer shift is against Ir metal, from the density at the nucleus by a straight line that is fitted to the measured shifts of 7 sites. So few sites make the known error itself unsure, and five of them are complex ions, which we calculated in salts of our own choice."]}, "run_times": {"this_property": ["r²SCAN single point with electric field gradients (4 atoms, 17,576 k-points): 40 s on 4 vCPUs (Intel Xeon).", "r²SCAN single point with electric field gradients on a coarser k-mesh as a check (4 atoms, 7,056 k-points): 51 s on 4 vCPUs (Intel Xeon).", "r²SCAN single point (4 atoms, 3,872 k-points): 16 s on 4 vCPUs (AMD EPYC).", "Together these used 7.1 vCPU-minutes."]}}